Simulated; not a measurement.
{"formula": "Ag2Hf(PO4)2", "space_group": "P-3", "property": "electric field gradients and quadrupole couplings", "method": {"name": "r²SCAN", "program": "dft", "known_error": "In our tests on 74 crystals, 83 quadrupole couplings of various elements lay typically 10% from the measured ones, and within 25% four times in five, though small ones can be far off."}, "notes": ["The gradients are for atoms at rest. Vzz is the tensor's principal value of largest size. A coupling is the size of eQVzz/h, for the isotope's tabulated quadrupole moment Q (Stone, IAEA, INDC(NDS)-0833, 2021). A site's number counts its element's sites in the structure's order.", "Spin–orbit coupling is left out, which can move the gradients at and beside Hf. In our tests it moved some heavy elements' by next to nothing, and Bi's in Bi₂Se₃ by over half.", "The remaining notes are on the crystal's structure and ground state.", "r²SCAN puts Cu's and Ag's filled d levels too high, so such a compound's gap is typically 0.8 to 1.5 eV too narrow, and can close."], "structure": {"cell": {"a": 5.025, "c": 8.416}, "sites": [["Ag", "2d", "1/3", "2/3", 0.3482], ["Hf", "1a", 0, 0, 0], ["P", "2d", "1/3", "2/3", 0.7901], ["O", "2d", "1/3", "2/3", 0.6119], ["O", "6g", 0.0652, 0.3614, 0.8556]], "relaxed_in": "r²SCAN", "starting_structure": "a calculated one, made by putting other elements into a structure from the Materials Project or the Crystallography Open Database and relaxing it with the learned potential PET-OMat"}, "values": {"sites": {"Ag": {"Vzz_1e21_V_per_m2": -9.54, "asymmetry": 0.0}, "Hf": {"Vzz_1e21_V_per_m2": -3.9, "asymmetry": 0.0, "isotope": "177Hf", "quadrupole_coupling_size_MHz": 317, "highest_NQR_line_MHz": 68.0}, "P": {"Vzz_1e21_V_per_m2": -2.8, "asymmetry": 0.0}, "O1": {"Vzz_1e21_V_per_m2": 9.24, "asymmetry": 0.0, "Vzz_axis": "along c (towards a neighbouring P)", "isotope": "17O", "quadrupole_coupling_size_MHz": 5.72, "highest_NQR_line_MHz": 1.72}, "O2": {"Vzz_1e21_V_per_m2": 8.78, "asymmetry": 0.37, "Vzz_axis": "towards a neighbouring P", "isotope": "17O", "quadrupole_coupling_size_MHz": 5.43, "highest_NQR_line_MHz": 1.59}}}, "ground_state": {"method": "r²SCAN", "program": "dft", "energy_above_hull_meV_per_atom": 51, "magnetic_order": "none"}, "notes_on_the_results": {"notes": ["By Löwdin's projections, O1's p orbital along the axis of Vzz holds 1.58 electrons, and the two across it 1.79 each on average; O2's p orbital along the axis of Vzz holds 1.55 electrons, and the two across it 1.77 each on average. These counts move charge from anions to cations, so they compare only between sites with like neighbours, and to about 0.03 electron. In our tests such counts followed large changes of a gradient, but not always those of about 10%."]}, "run_times": {"this_property": ["r²SCAN single point with electric field gradients (13 atoms, 243 k-points): 15 s on 4 vCPUs (AMD EPYC).", "r²SCAN single point (13 atoms, 243 k-points): 20 s on 4 vCPUs (AMD EPYC).", "Together these used 2.3 vCPU-minutes."]}}